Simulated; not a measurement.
{"material": "Fm-3m CoSi₂(111) on Fdd2 PdF₄(110)", "family": "metals on semiconductors and insulators", "design": {"substrate": "PdF4", "film": "CoSi2", "fit": 1}, "method": "One abrupt interface between two stoichiometric slabs in vacuum, at 0 K, with the film strained to the substrate. Indices are on the axes of each space group's standard setting. Each crystal was relaxed beforehand in r²SCAN+rVV10 in VASP. The learned potential PET-MAD ranked its faces and endings, and with D3 chose the arrangement, and but for magnetic metals and some other magnets set the film's thinning and inner displacements and each slab's far face, which DFT holds as they are. r²SCAN+rVV10 in our DFT code (PAW, 480 eV, dipole correction) relaxed up to 6 Å on each side of the interface, and the same atoms of each slab alone, for up to three pairs of endings. The values are those of the pair with the highest work of separation less the cost of its two cuts, which is the potential's less what the bare slabs gain in DFT. Band edges are those of the unstrained bulk crystals in HSE06, plus any spin–orbit shift from r²SCAN in VASP, lined up by the atoms' potentials in each slab's middle, and followed to the interface along any field there.", "check_against_measurements": {"summary": "The barriers were compared with published measurements on 249 pairs, whatever face was measured and with a pair's two barriers related by its measured gap, and were 0.45 eV off for electrons and 0.53 for holes (root mean square), with the largest misses on wide gaps. Their differences between two substrates under one metal beat predicting none, though for electrons only narrowly without the gaps of over 5 eV, but those between two metals on one substrate didn't: they were 0.44 eV off against 0.38, though 70% of those measured at 0.2 eV or more had the right sign. The works were compared with those of 62 pairs, mostly from liquid drops on ceramics or glass and then raised by 28% (the median by which the solid metals' calculated surface energies exceed their liquids' measured surface tensions), and were 0.76 J/m² too high on average, most of all on nitrides, SiC and diamond, and their differences were worse than predicting none (1.04 against 0.54 J/m²). The dipole is unchecked. Where two metals' barriers were calculated to differ by 0.65 eV or more, the measured difference was typically a third of that, so a ranking of metals is the calculation's, and may not hold in real contacts. The 25 electron barriers that were calculated at 0.6 eV or less, with 1.5 eV or more for holes, were 0.5 eV too low on average. About a fifth of the library was added after this comparison: most of its magnets, ordered alloys and semimetals, every crystal of over 24 atoms, and those with Pr, Nd or a noble gas. Eleven electron barriers with those metals, seven of them Cr's, were then 0.77 eV off, or 0.43 without Cr on BN, which was 2.2 eV too low. Three more were stopped unfinished.", "properties": {"electron barrier": {"bar": "missed, with an error in a change of substrate of 0.63 eV, against a bar of 0.40 and 1.31 for predicting no change", "least_change_taken_as_resolved": "0.65 eV"}, "hole barrier": {"bar": "missed, with an error in a change of substrate of 0.80 eV, against a bar of 0.40 and 1.71 for predicting no change", "least_change_taken_as_resolved": "0.8 eV"}}, "failed": {"a barrier's change between two metals on one substrate": "an error of 0.44 eV, against a bar of 0.40 and 0.38 for predicting no change", "work of separation": "an error in a change of 1.04 J/m², against a bar of 0.45 and 0.54 for predicting no change"}}, "known_limit": "Against measurements of liquid metals on crystals with a gap, this method's works of separation did worse than predicting no change. They are those of ideal, clean faces, and can be many times the measured ones, above all on diamond, SiC and nitrides.", "warnings": ["Nothing tests how far the two crystals would react in time, or whether this interface could be grown. Other faces, endings or oxygen contents can give very different values."], "caution": "Some of these results are doubtful; see the notes after them.", "substrate": {"formula": "PdF4", "space_group": "Fdd2", "lattice_lengths_A": [9.1, 9.437, 5.586], "face": "(110)", "cells_in_the_ending": 1, "outer_planes_before_relaxing": "F, F at 0.6 Å, Pd₂F₂ at 1.8 Å, F₂ at 2.1 Å (the cut goes through a plane of F₂, and leaves it partly filled, with F)", "on_the_relaxed_bare_face": "each element's outermost atom lies at a depth of 0.0 Å for F and 1.8 Å for Pd", "hse06_gap_eV": 2.96, "r2scan_rvv10_gap_without_spin_orbit_coupling_eV": 1.27, "spin_orbit_coupling_included": true, "bare_ionisation_energy_eV": 10.72, "bare_electron_affinity_eV": 7.77}, "film": {"formula": "CoSi2", "space_group": "Fm-3m", "lattice_lengths_A": [5.308, 5.308, 5.308], "face": "(111)", "cells_in_the_ending": 1, "outer_planes_before_relaxing": "Si, Co at 0.8 Å, Si at 1.5 Å", "on_the_relaxed_bare_face": "each element's outermost atom lies at a depth of 0.0 Å for Si and 0.7 Å for Co", "note": "The lattice lengths are the unstrained crystal's, and the bare levels the strained film's.", "bare_work_function_eV": 5.23}, "fit": "6 cells of CoSi₂(111) on 2 of PdF₄(110), with [1-21] along [1-10], in 73.2 Å² and 212 atoms; the film is strained by +0.8% and −0.8% in the plane and +0.1% along its normal", "values": {"electron_barrier_eV": 0.85, "hole_barrier_eV": 2.11, "work_of_separation_J_per_m2": 3.65, "shortest_distance_across_A": 1.59, "interface_dipole_eV": -3.38}, "standard_errors": {}, "definitions": {"electron_barrier_eV": "The substrate's conduction edge less the Fermi level.", "hole_barrier_eV": "The Fermi level less the substrate's valence edge.", "work_of_separation_J_per_m2": "The energy to part the interface into two relaxed slabs, with the film still strained.", "shortest_distance_across_A": "The shortest distance between an atom of the substrate and one of the film.", "interface_dipole_eV": "How far joining raises the film's levels against the substrate's, from where a common vacuum level puts them."}, "search": ["the learned potential PET-MAD, with D3's dispersion, relaxed 32 placings, and has a work of separation of 3.17 J/m² for this one", "PdF₄ ends, before relaxing and in one cell of its face, in F, F at 0.6 Å, Pd₂F₂ at 1.8 Å, F₂ at 2.1 Å (the cut goes through a plane of F₂, and leaves it partly filled, with F)", "CoSi₂ ends, before relaxing and in one cell of its face, in Si, Co at 0.8 Å, Si at 1.5 Å"], "other_endings": [], "bonding": "shortest distance across 1.59 Å (Si–F, the film's atom first); contacts within 1.17 times their covalent radii and 0.7 Å of both atoms' shortest: Si–F 8.2 per nm² at 1.59–1.64 Å", "structure": {"cell_A": [[0.0, 6.555, 0.0], [-11.172, 0.0, 0.0], [0.0, 0.0, 50.4]], "symbols": "F F F F Pd Pd F F F F F F F F Pd Pd F F F F F F F F Pd Pd F F F F F F F F Pd Pd F F F F F F F F Pd Pd F F F F F F F F Pd Pd F F F F F F F F Pd Pd F F F F F F F F Pd Pd F F F F F F F F Pd Pd F F F F F F F F Pd Pd F F F F F F F F Pd Pd F F F F F F F F Pd Pd F F F F F F F F Pd Pd F F F F F F F F Pd Pd F F F F Si Co Si Si Co Si Si Co Si Si Co Si Si Co Si Si Co Si Si Co Si Si Co Si Si Co Si Si Co Si Si Co Si Si Co Si Si Co Si Si Co Si Si Co Si Si Co Si Si Co Si Si Co Si Si Co Si Si Co Si Si Co Si Si Co Si Si Co Si Si Co Si", "substrate_atoms": 140, "positions_from_the_learned_potential_A": [[-5.61, 5.59, 7.41], [-5.38, 2.62, 7.84], [-1.4, 0.56, 9.06], [-4.2, 0.6, 9.11], [-0.11, 5.81, 9.24], [-4.28, 2.52, 9.3], [-4.21, 4.46, 9.44], [-1.38, 4.48, 9.4], [-5.56, 2.36, 10.62], [-2.84, 2.42, 10.68], [-5.63, 6.06, 11.23], [-2.76, 6.07, 11.27], [-4.16, 3.99, 12.41], [-1.4, 4.02, 12.41], [-2.89, 2.67, 12.61], [-1.49, 5.95, 12.6], [-1.4, 1.32, 12.77], [-4.16, 1.35, 12.8], [-2.75, 5.82, 13.95], [-5.58, 5.83, 13.96], [-2.79, 2.93, 14.53], [-5.54, 2.94, 14.54], [-1.35, 0.86, 15.69], [-4.19, 0.87, 15.7], [-0.08, 6.08, 15.88], [-4.27, 2.8, 15.88], [-4.19, 4.73, 16.06], [-1.35, 4.74, 16.07], [-5.54, 2.66, 17.22], [-2.79, 2.67, 17.23], [-5.58, 6.32, 17.81], [-2.75, 6.33, 17.81], [-4.14, 4.26, 18.97], [-1.39, 4.26, 18.98], [-2.88, 2.92, 19.16], [-1.48, 6.2, 19.16], [-1.39, 1.57, 19.33], [-4.14, 1.58, 19.34], [-2.75, 6.06, 20.5], [-5.58, 6.07, 20.51], [-2.79, 3.17, 21.08], [-5.54, 3.18, 21.09], [-1.35, 1.1, 22.25], [-4.19, 1.11, 22.26], [-0.08, 6.32, 22.43], [-4.27, 3.04, 22.43], [-4.19, 4.97, 22.61], [-1.35, 4.98, 22.62], [-5.54, 2.9, 23.77], [-2.79, 2.91, 23.78], [-5.58, 0.01, 24.36], [-2.75, 0.02, 24.36], [-4.2, 4.37, 25.69], [-1.4, 4.44, 25.58], [-2.88, 3.09, 25.73], [-1.47, 6.41, 25.73], [-1.38, 1.79, 25.92], [-4.2, 1.82, 25.98], [-2.7, 6.32, 27.1], [-5.64, 6.39, 27.02], [-2.95, 3.22, 27.67], [-6.34, 4.5, 29.26], [-1.24, 1.24, 29.35], [-5.03, 1.78, 28.96], [-11.08, 6.49, 29.25], [-4.7, 3.69, 28.42], [-4.08, 5.55, 28.83], [-0.76, 5.33, 30.88], [-4.23, 3.85, 31.0], [-3.0, 0.48, 31.05], [-0.03, 5.59, 7.41], [-10.97, 2.62, 7.84], [-6.99, 0.56, 9.06], [-9.78, 0.6, 9.11], [-5.7, 5.81, 9.24], [-9.86, 2.52, 9.3], [-9.79, 4.46, 9.44], [-6.97, 4.48, 9.4], [-11.15, 2.36, 10.62], [-8.42, 2.42, 10.68], [-0.05, 6.06, 11.23], [-8.34, 6.07, 11.27], [-9.75, 3.99, 12.41], [-6.99, 4.02, 12.41], [-8.48, 2.67, 12.61], [-7.07, 5.95, 12.6], [-6.99, 1.32, 12.77], [-9.74, 1.35, 12.8], [-8.33, 5.82, 13.95], [-11.17, 5.83, 13.96], [-8.38, 2.93, 14.53], [-11.13, 2.94, 14.54], [-6.94, 0.86, 15.69], [-9.77, 0.87, 15.7], [-5.67, 6.08, 15.88], [-9.86, 2.8, 15.88], [-9.77, 4.73, 16.06], [-6.94, 4.74, 16.07], [-11.13, 2.66, 17.22], [-8.38, 2.67, 17.23], [-11.17, 6.32, 17.81], [-8.33, 6.33, 17.81], [-9.73, 4.26, 18.97], [-6.98, 4.26, 18.98], [-8.46, 2.92, 19.16], [-7.07, 6.2, 19.16], [-6.98, 1.57, 19.33], [-9.73, 1.58, 19.34], [-8.33, 6.06, 20.5], [-11.17, 6.07, 20.51], [-8.38, 3.17, 21.08], [-11.13, 3.18, 21.09], [-6.94, 1.1, 22.25], [-9.77, 1.11, 22.26], [-5.67, 6.32, 22.43], [-9.86, 3.04, 22.43], [-9.77, 4.97, 22.61], [-6.94, 4.98, 22.62], [-11.13, 2.9, 23.77], [-8.38, 2.91, 23.78], [-11.17, 0.01, 24.36], [-8.33, 0.02, 24.36], [-9.69, 4.49, 25.52], [-6.93, 4.52, 25.54], [-8.41, 3.19, 25.72], [-7.06, 6.44, 25.69], [-6.98, 1.81, 25.88], [-9.69, 1.88, 25.95], [-8.28, 6.3, 27.07], [-0.13, 6.22, 27.17], [-8.24, 3.4, 27.57], [-0.18, 3.65, 27.96], [-7.47, 0.74, 29.4], [-9.94, 1.41, 28.45], [-5.8, 6.49, 29.02], [-9.87, 3.28, 29.04], [-9.58, 5.2, 29.35], [-5.59, 0.07, 31.18], [-8.27, 3.3, 30.84], [-9.89, 0.91, 31.09], [-0.61, 1.41, 42.99], [-0.61, 5.78, 42.37], [-2.47, 0.33, 41.59], [-0.61, 5.78, 40.07], [-2.48, 0.33, 39.3], [-0.61, 1.44, 38.53], [-2.47, 0.34, 37.01], [-0.62, 1.43, 36.23], [-0.62, 5.83, 35.47], [-0.62, 1.45, 33.94], [-0.64, 5.82, 33.22], [-2.51, 0.4, 32.57], [-4.34, 1.41, 42.99], [-4.34, 5.78, 42.37], [-6.2, 0.33, 41.59], [-4.33, 5.78, 40.07], [-6.2, 0.33, 39.3], [-4.33, 1.44, 38.53], [-6.21, 0.34, 37.01], [-4.34, 1.45, 36.25], [-4.34, 5.83, 35.58], [-4.36, 1.44, 33.96], [-4.36, 5.81, 33.39], [-6.28, 0.41, 32.64], [-2.48, 4.68, 42.99], [-2.47, 2.51, 42.37], [-4.34, 3.61, 41.59], [-2.47, 2.5, 40.07], [-4.34, 3.61, 39.3], [-2.47, 4.71, 38.53], [-4.34, 3.62, 37.01], [-2.47, 4.72, 36.24], [-2.48, 2.55, 35.54], [-2.49, 4.72, 33.94], [-2.48, 2.55, 33.32], [-4.36, 3.61, 32.58], [-8.06, 1.41, 42.99], [-8.06, 5.78, 42.37], [-9.92, 0.33, 41.59], [-8.06, 5.78, 40.07], [-9.92, 0.33, 39.3], [-8.06, 1.44, 38.53], [-9.93, 0.33, 37.0], [-8.07, 1.45, 36.24], [-8.07, 5.83, 35.49], [-8.1, 1.47, 33.95], [-8.08, 5.81, 33.25], [-9.91, 0.37, 32.6], [-6.2, 4.68, 42.99], [-6.2, 2.51, 42.37], [-8.06, 3.61, 41.59], [-6.2, 2.5, 40.07], [-8.06, 3.61, 39.3], [-6.2, 4.71, 38.53], [-8.07, 3.62, 37.0], [-6.21, 4.72, 36.24], [-6.21, 2.55, 35.53], [-6.23, 4.72, 33.92], [-6.23, 2.55, 33.31], [-8.06, 3.64, 32.43], [-9.92, 4.68, 42.99], [-9.92, 2.51, 42.37], [-0.61, 3.61, 41.59], [-9.92, 2.5, 40.07], [-0.61, 3.61, 39.3], [-9.92, 4.71, 38.53], [-0.61, 3.61, 37.01], [-9.94, 4.72, 36.22], [-9.93, 2.55, 35.52], [-9.94, 4.72, 33.9], [-9.96, 2.58, 33.29], [-0.65, 3.62, 32.55]], "relaxed_positions_A": [[-5.61, 5.59, 7.41], [-5.38, 2.62, 7.84], [-1.4, 0.56, 9.06], [-4.2, 0.6, 9.11], [-0.11, 5.81, 9.24], [-4.28, 2.52, 9.3], [-4.21, 4.46, 9.44], [-1.38, 4.48, 9.4], [-5.56, 2.36, 10.62], [-2.84, 2.42, 10.68], [-5.63, 6.06, 11.23], [-2.76, 6.07, 11.27], [-4.16, 3.99, 12.41], [-1.4, 4.02, 12.41], [-2.89, 2.67, 12.61], [-1.49, 5.95, 12.6], [-1.4, 1.32, 12.77], [-4.16, 1.35, 12.8], [-2.75, 5.82, 13.95], [-5.58, 5.83, 13.96], [-2.79, 2.93, 14.53], [-5.54, 2.94, 14.54], [-1.35, 0.86, 15.69], [-4.19, 0.87, 15.7], [-0.08, 6.08, 15.88], [-4.27, 2.8, 15.88], [-4.19, 4.73, 16.06], [-1.35, 4.74, 16.07], [-5.54, 2.66, 17.22], [-2.79, 2.67, 17.23], [-5.58, 6.32, 17.81], [-2.75, 6.33, 17.81], [-4.14, 4.26, 18.97], [-1.39, 4.26, 18.98], [-2.88, 2.92, 19.16], [-1.48, 6.2, 19.16], [-1.39, 1.57, 19.33], [-4.14, 1.58, 19.34], [-2.75, 6.06, 20.5], [-5.58, 6.07, 20.51], [-2.79, 3.17, 21.08], [-5.54, 3.18, 21.09], [-1.35, 1.1, 22.25], [-4.19, 1.11, 22.26], [-0.08, 6.32, 22.43], [-4.27, 3.04, 22.43], [-4.19, 4.97, 22.61], [-1.35, 4.98, 22.62], [-5.54, 2.9, 23.77], [-2.79, 2.91, 23.78], [-5.58, 0.01, 24.36], [-2.75, 0.02, 24.36], [-4.19, 4.44, 25.64], [-1.4, 4.47, 25.53], [-2.89, 3.13, 25.73], [-1.46, 6.41, 25.68], [-1.39, 1.79, 25.92], [-4.18, 1.84, 25.98], [-2.68, 6.26, 27.06], [-5.62, 6.28, 27.01], [-2.9, 3.35, 27.68], [-6.24, 4.7, 29.37], [-1.59, 1.03, 29.25], [-4.97, 2.0, 28.96], [-11.14, 6.7, 29.01], [-4.6, 3.92, 28.56], [-4.0, 5.78, 28.95], [-0.68, 4.55, 31.72], [-4.39, 3.75, 31.4], [-2.78, 0.2, 31.41], [-0.03, 5.59, 7.41], [-10.97, 2.62, 7.84], [-6.99, 0.56, 9.06], [-9.78, 0.6, 9.11], [-5.7, 5.81, 9.24], [-9.86, 2.52, 9.3], [-9.79, 4.46, 9.44], [-6.97, 4.48, 9.4], [-11.15, 2.36, 10.62], [-8.42, 2.42, 10.68], [-0.05, 6.06, 11.23], [-8.34, 6.07, 11.27], [-9.75, 3.99, 12.41], [-6.99, 4.02, 12.41], [-8.48, 2.67, 12.61], [-7.07, 5.95, 12.6], [-6.99, 1.32, 12.77], [-9.74, 1.35, 12.8], [-8.33, 5.82, 13.95], [-11.17, 5.83, 13.96], [-8.38, 2.93, 14.53], [-11.13, 2.94, 14.54], [-6.94, 0.86, 15.69], [-9.77, 0.87, 15.7], [-5.67, 6.08, 15.88], [-9.86, 2.8, 15.88], [-9.77, 4.73, 16.06], [-6.94, 4.74, 16.07], [-11.13, 2.66, 17.22], [-8.38, 2.67, 17.23], [-11.17, 6.32, 17.81], [-8.33, 6.33, 17.81], [-9.73, 4.26, 18.97], [-6.98, 4.26, 18.98], [-8.46, 2.92, 19.16], [-7.07, 6.2, 19.16], [-6.98, 1.57, 19.33], [-9.73, 1.58, 19.34], [-8.33, 6.06, 20.5], [-11.17, 6.07, 20.51], [-8.38, 3.17, 21.08], [-11.13, 3.18, 21.09], [-6.94, 1.1, 22.25], [-9.77, 1.11, 22.26], [-5.67, 6.32, 22.43], [-9.86, 3.04, 22.43], [-9.77, 4.97, 22.61], [-6.94, 4.98, 22.62], [-11.13, 2.9, 23.77], [-8.38, 2.91, 23.78], [-11.17, 0.01, 24.36], [-8.33, 0.02, 24.36], [-9.74, 4.43, 25.67], [-6.96, 4.47, 25.51], [-8.43, 3.12, 25.73], [-7.04, 6.41, 25.67], [-6.95, 1.79, 25.89], [-9.73, 1.84, 26.0], [-8.26, 6.27, 27.04], [-0.01, 6.26, 26.97], [-8.34, 3.32, 27.67], [-0.54, 4.69, 29.22], [-7.42, 0.98, 29.27], [-10.32, 1.95, 28.97], [-5.76, 6.72, 29.04], [-10.03, 3.87, 28.54], [-9.42, 5.7, 28.93], [-5.96, 0.3, 31.43], [-8.16, 3.66, 31.34], [-10.05, 0.38, 31.34], [-0.67, 1.38, 43.39], [-0.67, 5.76, 42.77], [-2.53, 0.31, 41.99], [-0.67, 5.76, 40.47], [-2.54, 0.3, 39.7], [-0.67, 1.41, 38.93], [-2.53, 0.32, 37.41], [-0.67, 1.41, 36.62], [-0.67, 5.8, 35.88], [-0.67, 1.35, 34.32], [-0.68, 5.79, 33.6], [-2.57, 0.36, 32.98], [-4.4, 1.38, 43.39], [-4.4, 5.76, 42.77], [-6.26, 0.31, 41.99], [-4.39, 5.76, 40.47], [-6.26, 0.3, 39.7], [-4.39, 1.41, 38.93], [-6.26, 0.32, 37.41], [-4.39, 1.42, 36.62], [-4.39, 5.8, 35.98], [-4.4, 1.42, 34.3], [-4.4, 5.78, 33.78], [-6.25, 0.34, 33.02], [-2.53, 4.66, 43.39], [-2.53, 2.48, 42.77], [-4.4, 3.58, 41.99], [-2.53, 2.48, 40.47], [-4.4, 3.58, 39.7], [-2.53, 4.69, 38.93], [-4.4, 3.6, 37.41], [-2.52, 4.7, 36.62], [-2.53, 2.52, 35.96], [-2.53, 4.68, 34.32], [-2.52, 2.51, 33.72], [-4.38, 3.59, 32.99], [-8.12, 1.38, 43.39], [-8.12, 5.76, 42.77], [-9.98, 0.31, 41.99], [-8.12, 5.76, 40.47], [-9.98, 0.3, 39.7], [-8.12, 1.41, 38.93], [-9.98, 0.31, 37.41], [-8.12, 1.42, 36.6], [-8.12, 5.8, 35.93], [-8.14, 1.43, 34.27], [-8.14, 5.81, 33.7], [-9.98, 0.37, 32.95], [-6.26, 4.66, 43.39], [-6.26, 2.48, 42.77], [-8.12, 3.58, 41.99], [-6.26, 2.48, 40.47], [-8.12, 3.58, 39.7], [-6.26, 4.69, 38.93], [-8.12, 3.6, 37.41], [-6.26, 4.7, 36.6], [-6.25, 2.52, 35.95], [-6.29, 4.69, 34.26], [-6.27, 2.51, 33.73], [-8.15, 3.61, 32.93], [-9.98, 4.66, 43.39], [-9.98, 2.48, 42.77], [-0.67, 3.58, 41.99], [-9.98, 2.48, 40.47], [-0.67, 3.58, 39.7], [-9.98, 4.69, 38.93], [-0.67, 3.6, 37.41], [-9.98, 4.7, 36.6], [-9.98, 2.52, 35.95], [-9.99, 4.7, 34.3], [-10.02, 2.53, 33.72], [-0.69, 3.52, 33.0]], "largest_force_eV_per_A": 0.051}, "notes_on_the_results": {"warnings": ["The slab of PdF₄ carries a field, by which its levels are put 0.26 eV lower at the interface than in its middle. The values are less sure for that.", "Alone, the slab of PdF₄ has states deep in its gap, as a face that isn't fully reconstructed does. Its bare levels, the dipole and the work may therefore be far from a real surface's, and so may the line-up where the crystals hardly bond.", "The joined cell has rearranged, moving an atom of F in PdF₄ by 3.2 Å, and another search could end elsewhere.", "The crystals have begun to react or mix, and the values include that. These atoms have lost at least half of their shortest bonds to their own crystal, and are bonded to the other: 5 F of PdF₄ (from Pd to Si).", "The calculated cell of PdF₄ differs in shape from its measured one by over 5%, so the fit and the strains may not be the real crystal's."]}, "run_times": ["structure search with the learned potential PET-MAD and D3 (212 atoms): 860 s on 16 vCPUs (Intel Xeon).", "r²SCAN+rVV10 potentials and edges of a bulk crystal in our DFT code (10 atoms): 9 s on 16 vCPUs (AMD EPYC).", "HSE06 band edges of a bulk crystal in our DFT code (10 atoms): 19 s on 16 vCPUs (Intel Xeon).", "r²SCAN+rVV10 relaxation of a slab in our DFT code, 4 runs (72 to 212 atoms): 140 to 3,761 s each on 16 vCPUs (AMD EPYC, Intel Xeon).", "r²SCAN+rVV10 single point of a slab in our DFT code (212 atoms): 611 s on 60 vCPUs (AMD EPYC).", "r²SCAN+rVV10 single point of a slab in our DFT code, 2 runs (72 to 140 atoms): 131 to 553 s each on 16 vCPUs (Intel Xeon)."]}